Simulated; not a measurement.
{"series": "A molecule breaks one of a surface atom's bonds (the etchant: F₂; the proton's relay: none; the surface: Ge(110), with one H on each top Ge atom; the site: 1; the atom's end groups at first: F; the kind of bond: one to the solid; the earlier steps' gas: HF)", "what_changes": "the number of earlier steps on that atom, and where an atom has unlike bonds the one that breaks", "about": "These values are gathered from the members' own records, and the series may have further members that aren't given here. A pair of members is compared in the methods that have both. The methods disagree on it if two put it in opposite orders, each by more than any stated margin, and it's otherwise too close to tell if one is within that margin. Signs are counted likewise. A percentage is null where the mean size is within the margin. Agreement between methods doesn't show that they're right.", "quantities": [{"quantity": "the largest rise on the whole way from the reactants to the products, any desorption included, in eV", "methods_and_checks": [{"for": ["0, (*Ge)(*GeH)₂GeF, bond to *Ge (a back bond)", "1, (*Ge)(*GeH)GeF₂, bond to *Ge (a back bond)", "2, (*Ge)GeF₃, bond to *Ge (a back bond)"], "about": "Plane-wave PAW DFT on slabs in VASP 6.6.1, with no zero-point terms. A learned potential proposed the structures, r²SCAN+rVV10 converged them, and any other method is a single point on those. Where 17 saddles from the same search were set against experiments, mostly for small molecules on silicon and metals, r²SCAN+rVV10's energy from the gas was off by 0.38 eV on average (70% of their mean size), and too low in 16. Against seven measured activation energies of eliminations from silanes, halodisilanes and germanes in the gas, r²SCAN+rVV10 with zero-point terms was off by 0.18 eV on average (8%), and missed our mark on the changes between like reactions (0.28 eV off, or about 100% of their mean size). On those molecules ωB97M-V (7%) and CCSD(T) (5%) met our marks. The highest step of one atom's removal didn't predict the measured activation energies of eight whole etches of Si and SiO₂, and missed our mark. Three of those, all by halogens or their atoms, had a stage for which no path to a stable product was found, and the other five were off by 0.8 eV on average (about 80%). These checks, and any counts of repeated searches, are from calculations in our DFT code, another code. The quickest 26 of 28 steps that were searched afresh in both codes had the same sort of outcome, though in one a search found only a part of the path. Their r²SCAN+rVV10 barriers and other energies differed by a mean 0.018 eV (under 2%), and by at most 0.05 eV but for two reaction energies (0.13 and 0.28 eV), whose searches probably found different products. The other 2 weren't compared. RPBE has no dispersion term, so can put a state that dispersion binds, as it does a large adsorbed molecule, far too high. The methods' agreement is therefore also counted without it."}, {"for": ["0, (*Ge)(*GeH)₂GeF, bond to *GeH (a chain bond)", "1, (*Ge)(*GeH)GeF₂, bond to *GeH (a chain bond)"], "about": "Plane-wave PAW DFT on slabs in VASP 6.6.1, with no zero-point terms. A learned potential proposed the structures, r²SCAN+rVV10 converged them, and any other method is a single point on those. Where 17 saddles from the same search were set against experiments, mostly for small molecules on silicon and metals, r²SCAN+rVV10's energy from the gas was off by 0.38 eV on average (70% of their mean size), and too low in 16. Against seven measured activation energies of eliminations from silanes, halodisilanes and germanes in the gas, r²SCAN+rVV10 with zero-point terms was off by 0.18 eV on average (8%), and missed our mark on the changes between like reactions (0.28 eV off, or about 100% of their mean size). On those molecules ωB97M-V (7%) and CCSD(T) (5%) met our marks. The highest step of one atom's removal didn't predict the measured activation energies of eight whole etches of Si and SiO₂, and missed our mark. Three of those, all by halogens or their atoms, had a stage for which no path to a stable product was found, and the other five were off by 0.8 eV on average (about 80%). These checks, and any counts of repeated searches, are from calculations in our DFT code, another code. The quickest 26 of 28 steps that were searched afresh in both codes had the same sort of outcome, though in one a search found only a part of the path. Their r²SCAN+rVV10 barriers and other energies differed by a mean 0.018 eV (under 2%), and by at most 0.05 eV but for two reaction energies (0.13 and 0.28 eV), whose searches probably found different products. The other 2 weren't compared. RPBE has no dispersion term, so can put a state that dispersion binds, as it does a large adsorbed molecule, far too high. The methods' agreement is therefore also counted without it. A value “on a cluster” is a hybrid's on the slab, corrected to the named method on a cluster that is cut from it, and so isn't independent of that hybrid's."}], "members": [{"member": "0, (*Ge)(*GeH)₂GeF, bond to *Ge (a back bond)", "note": "No path was found. A search for the etchant's first reaction there has a record of its own. In the surface after the step F86 lies 2.0 Å under Ge49, where it may not get directly from the gas."}, {"member": "0, (*Ge)(*GeH)₂GeF, bond to *GeH (a chain bond)", "note": "No saddle was found. Its own record lists a doubt. A search for the etchant's first reaction there has a record of its own. Its path was found by leading the etchant in along one line, and a free one may react elsewhere first. Its molecule's second half binds only later, and may well land elsewhere.", "r²SCAN+rVV10": 0.0}, {"member": "1, (*Ge)(*GeH)GeF₂, bond to *Ge (a back bond)", "note": "No path was found. A search for the etchant's first reaction there has a record of its own. Earlier steps pressed their atoms into a tight place, and the value includes the relief of any strain there. In the surface after the step F88 lies 2.8 Å under Ge49, where it may not get directly from the gas."}, {"member": "1, (*Ge)(*GeH)GeF₂, bond to *GeH (a chain bond)", "note": "No saddle was found. Its own record lists a doubt. Earlier steps pressed their atoms into a tight place, and the value includes the relief of any strain there.", "r²SCAN+rVV10": 0.0}, {"member": "2, (*Ge)GeF₃, bond to *Ge (a back bond)", "note": "No path was found. Earlier steps left its group in a pit, and the value includes the relief of any strain there."}]}, {"quantity": "the reaction energy, in eV", "methods_and_checks": [{"for": ["0, (*Ge)(*GeH)₂GeF, bond to *Ge (a back bond)", "1, (*Ge)(*GeH)GeF₂, bond to *Ge (a back bond)", "2, (*Ge)GeF₃, bond to *Ge (a back bond)"], "about": "Plane-wave PAW DFT on slabs in VASP 6.6.1, with no zero-point terms. A learned potential proposed the structures, r²SCAN+rVV10 converged them, and any other method is a single point on those. Where 17 saddles from the same search were set against experiments, mostly for small molecules on silicon and metals, r²SCAN+rVV10's energy from the gas was off by 0.38 eV on average (70% of their mean size), and too low in 16. Against seven measured activation energies of eliminations from silanes, halodisilanes and germanes in the gas, r²SCAN+rVV10 with zero-point terms was off by 0.18 eV on average (8%), and missed our mark on the changes between like reactions (0.28 eV off, or about 100% of their mean size). On those molecules ωB97M-V (7%) and CCSD(T) (5%) met our marks. The highest step of one atom's removal didn't predict the measured activation energies of eight whole etches of Si and SiO₂, and missed our mark. Three of those, all by halogens or their atoms, had a stage for which no path to a stable product was found, and the other five were off by 0.8 eV on average (about 80%). These checks, and any counts of repeated searches, are from calculations in our DFT code, another code. The quickest 26 of 28 steps that were searched afresh in both codes had the same sort of outcome, though in one a search found only a part of the path. Their r²SCAN+rVV10 barriers and other energies differed by a mean 0.018 eV (under 2%), and by at most 0.05 eV but for two reaction energies (0.13 and 0.28 eV), whose searches probably found different products. The other 2 weren't compared. RPBE has no dispersion term, so can put a state that dispersion binds, as it does a large adsorbed molecule, far too high. The methods' agreement is therefore also counted without it."}, {"for": ["0, (*Ge)(*GeH)₂GeF, bond to *GeH (a chain bond)", "1, (*Ge)(*GeH)GeF₂, bond to *GeH (a chain bond)"], "about": "Plane-wave PAW DFT on slabs in VASP 6.6.1, with no zero-point terms. A learned potential proposed the structures, r²SCAN+rVV10 converged them, and any other method is a single point on those. Where 17 saddles from the same search were set against experiments, mostly for small molecules on silicon and metals, r²SCAN+rVV10's energy from the gas was off by 0.38 eV on average (70% of their mean size), and too low in 16. Against seven measured activation energies of eliminations from silanes, halodisilanes and germanes in the gas, r²SCAN+rVV10 with zero-point terms was off by 0.18 eV on average (8%), and missed our mark on the changes between like reactions (0.28 eV off, or about 100% of their mean size). On those molecules ωB97M-V (7%) and CCSD(T) (5%) met our marks. The highest step of one atom's removal didn't predict the measured activation energies of eight whole etches of Si and SiO₂, and missed our mark. Three of those, all by halogens or their atoms, had a stage for which no path to a stable product was found, and the other five were off by 0.8 eV on average (about 80%). These checks, and any counts of repeated searches, are from calculations in our DFT code, another code. The quickest 26 of 28 steps that were searched afresh in both codes had the same sort of outcome, though in one a search found only a part of the path. Their r²SCAN+rVV10 barriers and other energies differed by a mean 0.018 eV (under 2%), and by at most 0.05 eV but for two reaction energies (0.13 and 0.28 eV), whose searches probably found different products. The other 2 weren't compared. RPBE has no dispersion term, so can put a state that dispersion binds, as it does a large adsorbed molecule, far too high. The methods' agreement is therefore also counted without it. A value “on a cluster” is a hybrid's on the slab, corrected to the named method on a cluster that is cut from it, and so isn't independent of that hybrid's."}], "members": [{"member": "0, (*Ge)(*GeH)₂GeF, bond to *Ge (a back bond)", "note": "Its own record lists a doubt. A search for the etchant's first reaction there has a record of its own. In the surface after the step F86 lies 2.0 Å under Ge49, where it may not get directly from the gas.", "r²SCAN+rVV10": -6.17, "HSE06-D3(BJ)": -5.93, "rev-vdW-DF2": -5.91, "RPBE": -5.56}, {"member": "0, (*Ge)(*GeH)₂GeF, bond to *GeH (a chain bond)", "note": "Its own record lists a doubt. A search for the etchant's first reaction there has a record of its own.", "r²SCAN+rVV10": -5.72, "HSE06-D3(BJ)": -5.45, "rev-vdW-DF2": -5.38, "RPBE": -4.7, "ωB97M-V on a cluster": -5.73}, {"member": "1, (*Ge)(*GeH)GeF₂, bond to *Ge (a back bond)", "note": "Its own record lists a doubt. A search for the etchant's first reaction there has a record of its own. Earlier steps pressed their atoms into a tight place, and the value includes the relief of any strain there. In the surface after the step F88 lies 2.8 Å under Ge49, where it may not get directly from the gas.", "r²SCAN+rVV10": -6.58, "HSE06-D3(BJ)": -6.41, "rev-vdW-DF2": -6.29, "RPBE": -6.26}, {"member": "1, (*Ge)(*GeH)GeF₂, bond to *GeH (a chain bond)", "note": "Its own record lists a doubt. Earlier steps pressed their atoms into a tight place, and the value includes the relief of any strain there. It's to the lowest product found. The path's own is -5.92 eV in r²SCAN+rVV10.", "r²SCAN+rVV10": -6.23, "HSE06-D3(BJ)": -5.96, "rev-vdW-DF2": -5.81, "RPBE": -5.06}, {"member": "2, (*Ge)GeF₃, bond to *Ge (a back bond)", "note": "Its own record lists a doubt. Earlier steps left its group in a pit, and the value includes the relief of any strain there.", "r²SCAN+rVV10": -6.35, "HSE06-D3(BJ)": -6.29, "rev-vdW-DF2": -6.09, "RPBE": -6.86}], "agreement": {"margin": 0.03, "all methods but RPBE and ωB97M-V on a cluster": {"on_each_member's_sign": {"agree": 5, "disagree": 0}, "on_each_pair's_order": {"agree": 9, "disagree": 1}}, "all methods": {"on_each_member's_sign": {"agree": 5, "disagree": 0}, "on_each_pair's_order": {"agree": 8, "disagree": 2}}, "HSE06-D3(BJ) against r²SCAN+rVV10": {"on_each_member's_sign": {"agree": 5, "disagree": 0}, "on_each_pair's_order": {"agree": 9, "disagree": 0, "too_close_to_tell": 1}, "mean_difference": 0.202, "mean_absolute_difference_as_percent_of_the_mean_size": 3.3, "mean_absolute_difference_in_changes_between_members_as_percent_of_their_mean_size": 27.4}, "rev-vdW-DF2 against r²SCAN+rVV10": {"on_each_member's_sign": {"agree": 5, "disagree": 0}, "on_each_pair's_order": {"agree": 9, "disagree": 1}, "mean_difference": 0.314, "mean_absolute_difference_as_percent_of_the_mean_size": 5.1, "mean_absolute_difference_in_changes_between_members_as_percent_of_their_mean_size": 21.1}, "RPBE against r²SCAN+rVV10": {"on_each_member's_sign": {"agree": 5, "disagree": 0}, "on_each_pair's_order": {"agree": 8, "disagree": 2}, "mean_difference": 0.522, "mean_absolute_difference_as_percent_of_the_mean_size": 11.7, "mean_absolute_difference_in_changes_between_members_as_percent_of_their_mean_size": 213.7}}}]}